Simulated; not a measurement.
{"formula": "BiPS4", "space_group": "Ibca", "property": "formation and cohesive energy", "units": {"formation energy": "eV per atom", "cohesive energy": "eV per atom"}, "notes": ["The measured volume is a single paper's, mostly at room temperature, and other papers' can differ from it by 1 or 2%.", "These energies are for 0 K, without zero-point motion, and without spin–orbit coupling unless their method names it.", "The starting structure is a measured one from the Crystallography Open Database, with 48 atoms in the primitive cell.", "A method without structure_from relaxed the crystal itself. Its time sums all of its runs on this crystal, with any search of magnetic orders. A method with structure_from starts from that ground state, whose runs its time leaves out, and so does one with relaxed_again_from, which then relaxes the crystal by its own method. Runs on elements and free atoms, which many crystals share, are mostly left out too. Machines differ, so like runs' times can differ severalfold. K-points are counted before symmetry."], "calculated": {"the local density approximation": [{"method": "LDA", "program": "our DFT code", "notes": ["Its PAW files were made for PBE, and in tests two programs' LDA formation energies typically differed by 0.01 eV per atom, and by 0.02 in oxides."], "values": {"formation energy": -0.343}, "volume_above_measured_percent": -7.6, "vCPU_hours": 0.56, "longest_run": "Our DFT code, LDA single point with band energies (48 atoms, 16 k-points, bands at 37 k-points): 22 s on 16 vCPUs (Intel Xeon)", "notes_on_the_results": {"notes": ["Its relaxed structure has space group I4_1/acd."]}}], "GGAs": [{"method": "BLYP", "program": "our DFT code", "values": {"formation energy": -0.261}, "volume_above_measured_percent": 20.0, "vCPU_hours": 0.53, "longest_run": "Our DFT code, BLYP relaxation (48 atoms, 32 k-points, 2 steps): 31 s on 16 vCPUs (Intel Xeon)"}, {"method": "PBE", "program": "VASP 6.6.1", "values": {"formation energy": -0.302}, "volume_above_measured_percent": 5.4}, {"method": "PBE", "program": "our DFT code", "values": {"formation energy": -0.306}, "volume_above_measured_percent": 5.4, "vCPU_hours": 0.46, "longest_run": "Our DFT code, PBE single point (48 atoms, 12 k-points, spin-polarised): 21 s on 16 vCPUs (AMD EPYC)"}, {"method": "PBEsol", "program": "our DFT code", "values": {"formation energy": -0.335}, "volume_above_measured_percent": -4.3, "vCPU_hours": 0.63, "longest_run": "Our DFT code, PBEsol relaxation (48 atoms, 16 k-points, 11 steps): 30 s on 16 vCPUs (AMD EPYC)", "notes_on_the_results": {"notes": ["Its relaxed structure has space group I4_1/acd."]}}, {"method": "PBEsol", "program": "VASP 6.6.1", "values": {"formation energy": -0.329}, "volume_above_measured_percent": -3.8}, {"method": "revPBE", "program": "our DFT code", "values": {"formation energy": -0.258}, "volume_above_measured_percent": 16.9, "vCPU_hours": 0.63, "longest_run": "Our DFT code, revPBE relaxation (48 atoms, 8 k-points, 6 steps): 39 s on 16 vCPUs (Intel Xeon)"}, {"method": "RPBE", "program": "our DFT code", "caution": "Some of these results are doubtful; see the notes after them.", "values": {"formation energy": -0.261}, "volume_above_measured_percent": 29.5, "vCPU_hours": 0.63, "longest_run": "Our DFT code, RPBE single point with band energies (48 atoms, 9 k-points, bands at 30 k-points): 41 s on 16 vCPUs (AMD EPYC)", "notes_on_the_results": {"notes": ["Its relaxation moved far from the starting structure, so its bonding may differ from the real crystal's.", "Its layers, chains or molecules are all but unbound in this functional, so its volume probably depends on where the relaxation stopped."]}}], "GGAs with dispersion forces": [{"method": "BEEF-vdW", "program": "VASP 6.6.1", "values": {"formation energy": -0.32}, "volume_above_measured_percent": 8.2}, {"method": "optB86b-vdW", "program": "VASP 6.6.1", "values": {"formation energy": -0.337}, "volume_above_measured_percent": -1.8}, {"method": "optB88-vdW", "program": "VASP 6.6.1", "values": {"formation energy": -0.337}, "volume_above_measured_percent": 0.7}, {"method": "PBE+D3", "program": "our DFT code", "values": {"formation energy": -0.347}, "volume_above_measured_percent": -4.4, "vCPU_hours": 0.63, "longest_run": "Our DFT code, PBE+D3 single point with band energies (48 atoms, 16 k-points, bands at 37 k-points): 45 s on 16 vCPUs (Intel Xeon)"}, {"method": "rev-vdW-DF2", "program": "VASP 6.6.1", "values": {"formation energy": -0.334}, "volume_above_measured_percent": -1.3}, {"method": "revPBE+D3", "program": "our DFT code", "values": {"formation energy": -0.359}, "volume_above_measured_percent": -7.2, "vCPU_hours": 0.61, "longest_run": "Our DFT code, revPBE+D3 relaxation (48 atoms, 12 k-points, 10 steps): 30 s on 16 vCPUs (AMD EPYC)", "notes_on_the_results": {"notes": ["Its relaxed structure has space group I4_1/acd."]}}, {"method": "rVV10", "program": "VASP 6.6.1", "values": {"formation energy": -0.33}, "volume_above_measured_percent": 1.4}, {"method": "vdW-DF-cx", "program": "VASP 6.6.1", "values": {"formation energy": -0.337}, "volume_above_measured_percent": -3.6}, {"method": "vdW-DF2", "program": "VASP 6.6.1", "values": {"formation energy": -0.315}, "volume_above_measured_percent": 11.7}, {"method": "vdW-DF3-opt2", "program": "VASP 6.6.1", "values": {"formation energy": -0.336}, "volume_above_measured_percent": -2.4}], "meta-GGAs": [{"method": "LAK", "program": "VASP 6.6.1", "values": {"formation energy": -0.382}, "volume_above_measured_percent": 7.9}, {"method": "MS2", "program": "VASP 6.6.1", "values": {"formation energy": -0.349}, "volume_above_measured_percent": 1.4}, {"method": "OFR2", "program": "VASP 6.6.1", "notes": ["In our tests this functional took one or more elements, which it isn't run on, to energies that seem too low by over 0.1 eV per atom. A compound could do the same."], "values": {"formation energy": -0.334}, "volume_above_measured_percent": -1.7}, {"method": "revTPSS", "program": "VASP 6.6.1", "notes": ["In our tests this functional took one or more elements, which it isn't run on, to energies that seem too low by over 0.1 eV per atom. A compound could do the same."], "values": {"formation energy": -0.335}, "volume_above_measured_percent": 0.4}, {"method": "r²SCAN", "program": "our DFT code", "values": {"formation energy": -0.374, "cohesive energy": 3.29}, "volume_above_measured_percent": 2.6, "vCPU_hours": 0.76, "longest_run": "Our DFT code, r²SCAN relaxation (48 atoms, 12 k-points, 8 steps): 39 s on 16 vCPUs (Intel Xeon)"}, {"method": "r²SCAN", "program": "VASP 6.6.1", "values": {"formation energy": -0.373, "cohesive energy": 3.27}, "volume_above_measured_percent": 2.4}, {"method": "r²SCAN", "program": "ABINIT 10.8.3", "values": {"formation energy": -0.37}, "volume_above_measured_percent": 2.5}, {"method": "r²SCAN+D3", "program": "our DFT code", "values": {"formation energy": -0.387}, "volume_above_measured_percent": -1.4, "vCPU_hours": 0.55, "longest_run": "Our DFT code, r²SCAN+D3 single point with band energies (48 atoms, 12 k-points, bands at 37 k-points): 28 s on 16 vCPUs (AMD EPYC)"}, {"method": "r²SCAN+D4", "program": "our DFT code", "values": {"formation energy": -0.387}, "volume_above_measured_percent": -0.6, "vCPU_hours": 0.61, "longest_run": "Our DFT code, r²SCAN+D4 single point (48 atoms, 12 k-points, spin-polarised): 39 s on 16 vCPUs (Intel Xeon)"}, {"method": "r²SCAN+rVV10", "program": "our DFT code", "values": {"formation energy": -0.385, "cohesive energy": 3.45}, "volume_above_measured_percent": -1.1, "vCPU_hours": 0.82, "longest_run": "Our DFT code, r²SCAN+rVV10 single point with band energies (48 atoms, 12 k-points, bands at 10 k-points): 38 s on 16 vCPUs (Intel Xeon)"}, {"method": "r²SCAN-L", "program": "VASP 6.6.1", "notes": ["In our tests this functional took one or more elements, which it isn't run on, to energies that seem too low by over 0.1 eV per atom. A compound could do the same."], "values": {"formation energy": -0.366}, "volume_above_measured_percent": 2.2}, {"method": "SCAN", "program": "VASP 6.6.1", "values": {"formation energy": -0.331}, "volume_above_measured_percent": 2.0}, {"method": "r²SCAN+rVV10, corrected for spin–orbit coupling", "program": "our DFT code", "structure_from": "r²SCAN+rVV10", "spin_orbit_shift_from": {"formation energy": "r²SCAN+rVV10+SOC in our DFT code"}, "values": {"formation energy": -0.329}, "vCPU_hours": 0.2, "longest_run": "Our DFT code, r²SCAN+rVV10+SOC single point with band energies (48 atoms, 9 k-points, bands at 11 k-points): 46 s on 16 vCPUs (AMD EPYC)"}, {"method": "r²SCAN, corrected for spin–orbit coupling", "program": "our DFT code", "structure_from": "r²SCAN", "spin_orbit_shift_from": {"formation energy": "r²SCAN+SOC in our DFT code"}, "values": {"formation energy": -0.319}, "vCPU_hours": 0.22, "longest_run": "Our DFT code, r²SCAN+SOC single point with band energies (48 atoms, 9 k-points, bands at 11 k-points): 50 s on 16 vCPUs (Intel Xeon)"}], "hybrid functionals": [{"method": "B3LYP", "program": "our DFT code", "values": {"formation energy": -0.305}, "volume_above_measured_percent": 15.6, "vCPU_hours": 4.4, "longest_run": "Our DFT code, B3LYP relaxation (48 atoms, 9 k-points, 9 steps): 3.5 min on 32 vCPUs (AMD EPYC)"}, {"method": "HSE06", "program": "our DFT code", "values": {"formation energy": -0.335}, "volume_above_measured_percent": 4.2, "vCPU_hours": 2.2, "longest_run": "Our DFT code, HSE06 relaxation (48 atoms, 9 k-points, 8 steps): 2.1 min on 32 vCPUs (AMD EPYC)"}, {"method": "HSE06", "program": "VASP 6.6.1", "values": {"formation energy": -0.331}, "volume_above_measured_percent": 4.2}, {"method": "HSE06+D3", "program": "our DFT code", "values": {"formation energy": -0.368}, "volume_above_measured_percent": -6.0, "vCPU_hours": 2.8, "longest_run": "Our DFT code, HSE06 single point with band energies (48 atoms, 9 k-points, bands at 2 k-points): 2.2 min on 32 vCPUs (Intel Xeon)"}, {"method": "HSEsol", "program": "our DFT code", "values": {"formation energy": -0.354}, "volume_above_measured_percent": -2.4, "vCPU_hours": 17, "longest_run": "Our DFT code, HSEsol relaxation (48 atoms, 9 k-points, 9 steps): 27 min on 32 vCPUs (AMD EPYC)"}, {"method": "PBE0", "program": "our DFT code", "values": {"formation energy": -0.34}, "volume_above_measured_percent": 4.1, "vCPU_hours": 2.9, "longest_run": "Our DFT code, PBE0 relaxation (48 atoms, 9 k-points, 8 steps): 2.3 min on 32 vCPUs (AMD EPYC)"}, {"method": "r²SCAN0", "program": "our DFT code", "values": {"formation energy": -0.376}, "volume_above_measured_percent": 2.7, "vCPU_hours": 2.4, "longest_run": "Our DFT code, r²SCAN0 relaxation (48 atoms, 9 k-points, 6 steps): 1.9 min on 32 vCPUs (AMD EPYC)"}, {"method": "r²SCANh", "program": "our DFT code", "values": {"formation energy": -0.376}, "volume_above_measured_percent": 2.7, "vCPU_hours": 3.3, "longest_run": "Our DFT code, r²SCANh relaxation (48 atoms, 9 k-points, 8 steps): 2.9 min on 32 vCPUs (AMD EPYC)"}, {"method": "HSE06, corrected for spin–orbit coupling", "program": "our DFT code", "structure_from": "HSE06", "spin_orbit_shift_from": {"formation energy": "r²SCAN+SOC in our DFT code"}, "values": {"formation energy": -0.28}, "vCPU_hours": 3.7, "longest_run": "Our DFT code, HSE06+SOC single point with band energies (48 atoms, 9 k-points, bands at 1 k-point): 6.6 min on 32 vCPUs (AMD EPYC)"}]}, "without_a_value": [{"methods": ["AM05 in VASP"], "why": "It ran, and gave no value of this that we count. Its report says: Elemental S couldn't be calculated in AM05, so there is no formation energy."}], "notes_on_the_results": {"notes_on_several_methods": [{"methods": "all", "note": "Its formation energy is from rhombohedral Bi (space group R-3m), black P (space group Cmce; measured enthalpies usually start from red P or else from white P, which lies higher) and orthorhombic S₈ (space group Fddd)."}]}}